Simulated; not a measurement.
{"formula": "TmAu2", "space_group": "I4/mmm", "property": "relaxed structure and ground state", "method": {"name": "PBEsol", "program": "our DFT code", "in_general": "The crystal is relaxed with density functional theory in our DFT code, a plane-wave PAW code, using PBEsol, a GGA functional, with spin. DFT starts from a learned potential's guess (PET-MAD or PET-OMat) where that lies near the starting structure, and from the starting structure too where the guess goes far. A few collinear magnetic orders are tried wherever a moment survives, and the relaxation keeps the starting symmetry unless such an order lowers it. All this is at 0 K, for perfectly ordered crystals, without zero-point energy, spin–orbit coupling, a Hubbard U or long-range dispersion forces.", "caveats": ["Holding 4f in the core can leave false steps in formation energy against La and Lu, which keep it in the valence. We haven't measured them in PBEsol. A frozen 4f shell overstates the lanthanides' contraction. In our r²SCAN tests against measured cells, insulators' volumes were typically 2% too large with Pr or Nd and 1 to 2% too small with Dy to Tm, against 0.5% too large with Y, La or Lu.", "Our PAW files hold the 4f electrons of Tm in the core, as those of a trivalent ion, so its 4f moments and levels are left out unless a method treats that shell by name."]}, "notes": ["Tm is calculated as trivalent, with its 4f electrons held in the core, so their moment and levels are left out. Its PAW file is pslibrary's, regenerated by Quantum ESPRESSO 7.5's atomic code with an added f projector that was set by agreement with VASP.", "Holding 4f in the core can leave false steps in formation energy against La and Lu, which keep it in the valence. We haven't measured them in PBEsol. A frozen 4f shell overstates the lanthanides' contraction. In our r²SCAN tests against measured cells, insulators' volumes were typically 2% too large with Pr or Nd and 1 to 2% too small with Dy to Tm, against 0.5% too large with Y, La or Lu."], "values": {"volume_Å3_per_atom": 19.47, "density_g_per_cm3": 16.0, "formation_energy_eV_per_atom": -0.914, "band_gap_eV": 0.0, "magnetic_order_without_4f_moments": "none"}, "structure": {"cell": {"a": 3.634, "c": 8.847}, "sites": [["Tm", "2a", 0, 0, 0], ["Au", "4e", 0, 0, 0.3348]], "relaxed_in": "PBEsol", "starting_structure": "a measured one from the Crystallography Open Database", "before_relaxation": {"space_group": "I4/mmm", "cell": {"a": 3.644, "c": 8.896}, "sites": [["Tm", "2a", 0, 0, 0], ["Au", "4e", 0, 0, 0.333]]}}, "measured": ["Measured at an unlisted temperature: a = 3.644 Å and c = 8.896 Å (Atoji, The Journal of Chemical Physics, 1970; COD 1510472). The relaxed volume is 1.1% smaller. In the measured cell, the relaxed fractional coordinates put every atom within 0.02 Å of its measured place."], "notes_on_the_results": {"notes": ["Relaxed TmAu₂: space group I4/mmm, 3 atoms in the primitive cell, 19.47 Å³ per atom, 16.00 g/cm³", "Neighbours: Tm has 10 Au at 2.96 Å and 4 Tm at 3.63 Å. Au has 5 Au (1 at 2.92 and 4 at 2.98 Å) and 5 Tm at 2.96 Å.", "Formation energy: −0.914 eV per atom, from hcp Tm (space group P6_3/mmc) and fcc Au (space group Fm-3m).", "Magnetism: no moments. No lower state came from starting with parallel spins. Tm's 4f moment is left out, since its 4f electrons are held in the core.", "Band gap (PBEsol): none, so it is a metal. The density of states at the Fermi level, averaged over about 0.1 eV, is 0.33 per eV per atom."]}, "run_times": {"this_calculation": ["Our DFT code, PBEsol single point, 4 runs (3 atoms): from 2 s (147 k-points, spin-polarised) to 5 s (512 k-points, spin-polarised, light settings) on 4 vCPUs (AMD EPYC), summing to 12 s.", "Our DFT code, PBEsol relaxation, 2 runs (3 atoms): 14 s (600 k-points, 8 steps) and 50 s (3,888 k-points, 4 steps) on 4 vCPUs.", "Our DFT code, PBEsol single point with band energies (3 atoms, 864 k-points, bands at 336 k-points): 6 s on 4 vCPUs (AMD EPYC).", "Together these used 5.5 vCPU-minutes."]}}